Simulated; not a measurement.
{"formula": "K2HgSnSe4", "space_group": "I-42m", "property": "phonon spectrum", "method": {"name": "harmonic phonons by finite displacements in r²SCAN+rVV10", "program": "The DFT code for the forces and phonopy 4.13 for the dynamical matrices, with our own scripts for the force constants, their interpolation and the sums", "known_error": "In our tests of r²SCAN on insulators without moments, the highest optical frequency at Γ, without any longitudinal shift, was typically 1.3% from the measured one (91 crystals) and the entropy at 298 K 1.2% (62), with nine in ten within about 6 and 4%, but one soft polar mode was 30% too low. Those tests had phonopy's usual interpolation, and not this one, which hasn't been tested against measurement. It's least sure for the softest sound waves, which it can make too stiff or too soft, and so for the displacements, above all in layers, chains or molecules."}, "notes": ["The force constants are from frozen waves at 4 distinct wavevectors, on a superlattice that is at least 13 Å across.", "The LO–TO splitting is from Born charges and ε∞ found by perturbation theory with r²SCAN.", "The optical frequencies at Γ are without the shift of the longitudinal modes.", "The sums over the modes are given whether or not the crystal survives to each temperature, and leave out anharmonicity and thermal expansion.", "An instability between the calculated wavevectors could be missed, as could a weak one to a uniform strain.", "The Debye temperature is that of a Debye spectrum with the same mean frequency, and can lie far from the usual one, which rests on the sound waves.", "Wavevectors q are in the reciprocal axes of the conventional cell.", "The values leave out spin–orbit coupling.", "The remaining notes are on the crystal's structure and ground state.", "The gap in r²SCAN+rVV10 is typically 20 to 30% too narrow, by our tests."], "structure": {"cell": {"a": 8.007, "c": 6.994}, "sites": [["K", "4c", 0, 0.5, 0], ["Hg", "2a", 0, 0, 0], ["Sn", "2b", 0, 0, 0.5], ["Se", "8i", 0.1743, 0.1743, 0.2685]], "relaxed_in": "r²SCAN+rVV10", "starting_structure": "a measured one from the Crystallography Open Database"}, "values": {"has_imaginary_modes": false, "highest_frequency_cm-1": 253, "optical_frequencies_at_gamma_cm-1": [36, 36, 77, 79, 79, 83, 97, 97, 99, 100, 124, 124, 138, 138, 143, 144, 149, 190, 224, 224, 240], "highest_longitudinal_frequency_at_gamma_cm-1": 253, "frequencies_at_zone_boundary_cm-1": {"q = (1/2, 0, 1/2)": [29, 31, 49, 56, 65, 70, 72, 82, 84, 91, 100, 106, 117, 121, 122, 133, 133, 137, 153, 153, 193, 228, 229, 245], "q = (0, 0, 1)": [29, 29, 39, 57, 57, 67, 89, 89, 91, 102, 106, 106, 106, 126, 126, 128, 128, 137, 145, 152, 191, 234, 234, 243], "q = (1/2, 1/2, 0)": [31, 31, 33, 49, 58, 58, 79, 87, 93, 101, 101, 102, 106, 120, 128, 128, 138, 143, 149, 152, 191, 224, 234, 241]}, "dispersion_cm-1": {"(ζ, 0, 0)": {"ζ = 0": [0, 0, 0, 36, 38, 77, 79, 83, 83, 97, 99, 99, 100, 124, 124, 138, 143, 144, 149, 160, 190, 224, 235, 240], "ζ = 1/4*": [16, 17, 27, 38, 40, 73, 81, 82, 86, 93, 97, 100, 105, 123, 124, 137, 143, 144, 149, 158, 190, 225, 235, 240], "ζ = 1/2*": [25, 30, 31, 45, 55, 70, 81, 83, 93, 94, 99, 101, 108, 121, 123, 133, 139, 142, 150, 152, 191, 228, 233, 241], "ζ = 3/4*": [28, 30, 37, 53, 57, 68, 86, 87, 94, 99, 101, 103, 107, 125, 125, 129, 132, 139, 147, 151, 191, 232, 233, 242], "ζ = 1": [29, 29, 39, 57, 57, 67, 89, 89, 91, 102, 106, 106, 106, 126, 126, 128, 128, 137, 145, 152, 191, 234, 234, 243]}, "(ζ, ζ, 0)": {"ζ = 0": [0, 0, 0, 36, 38, 77, 79, 83, 83, 97, 99, 99, 100, 124, 124, 138, 143, 144, 149, 160, 190, 224, 235, 240], "ζ = 1/8*": [12, 13, 20, 37, 39, 74, 81, 83, 85, 93, 99, 100, 102, 123, 124, 138, 143, 144, 149, 159, 190, 224, 235, 240], "ζ = 1/4*": [22, 24, 31, 39, 47, 69, 80, 87, 88, 92, 100, 101, 105, 122, 123, 138, 141, 144, 149, 155, 190, 224, 234, 241], "ζ = 3/8*": [28, 30, 33, 44, 55, 63, 79, 87, 92, 96, 101, 103, 104, 121, 124, 135, 138, 143, 149, 153, 191, 224, 234, 241], "ζ = 1/2": [31, 31, 33, 49, 58, 58, 79, 87, 93, 101, 101, 102, 106, 120, 128, 128, 138, 143, 149, 152, 191, 224, 234, 241]}, "(0, 0, ζ)": {"ζ = 0": [0, 0, 0, 36, 36, 77, 79, 79, 83, 97, 97, 99, 102, 124, 124, 138, 138, 143, 149, 175, 190, 224, 224, 253], "ζ = 1/4*": [16, 16, 40, 40, 42, 78, 79, 79, 87, 97, 97, 97, 98, 124, 124, 138, 138, 142, 146, 170, 192, 226, 226, 251], "ζ = 1/2*": [24, 24, 49, 49, 66, 78, 79, 80, 80, 97, 100, 100, 114, 122, 122, 125, 137, 137, 148, 161, 193, 229, 229, 248], "ζ = 3/4*": [28, 28, 48, 55, 55, 73, 85, 85, 96, 98, 104, 104, 107, 124, 124, 132, 132, 133, 145, 155, 192, 232, 232, 244], "ζ = 1": [29, 29, 39, 57, 57, 67, 89, 89, 91, 102, 106, 106, 106, 126, 126, 128, 128, 137, 145, 152, 191, 234, 234, 243]}}, "density_of_states": {"bin_width_cm-1": 20, "percent_of_modes": [0, 10, 10, 7, 18, 10, 18, 10, 1, 4, 0, 8, 4]}, "mean_frequency_cm-1": 116, "mean_frequency_by_element_cm-1": {"K": 110, "Hg": 58, "Sn": 144, "Se": 127}, "debye_temperature_of_the_mean_frequency_K": 223, "widest_gap_cm-1": 31, "branch_groups": [{"branches": 20, "range_cm-1": [0, 175], "kinetic_energy_percent": {"Se": 47, "K": 30, "Hg": 15}}, {"branches": 1, "range_cm-1": [190, 193], "kinetic_energy_percent": {"Se": 99}}, {"branches": 3, "range_cm-1": [224, 253], "kinetic_energy_percent": {"Se": 53, "Sn": 45}}], "zero_point_energy_meV_per_atom": 21.6, "vibrational_free_energy_meV_per_atom": {"50 K": 20, "100 K": 13, "200 K": -16, "298 K": -56, "600 K": -222, "1000 K": -503}, "vibrational_entropy_J_per_K_mol_atoms": {"50 K": 8.2, "100 K": 19.2, "200 K": 34.2, "298 K": 43.7, "600 K": 60.9, "1000 K": 73.5}, "isochoric_heat_capacity_J_per_K_mol_atoms": {"50 K": 12.1, "100 K": 19.4, "200 K": 23.2, "298 K": 24.1, "600 K": 24.7, "1000 K": 24.9}, "isochoric_specific_heat_at_298_K_J_per_g_K": 0.271, "mean_on_site_force_constant_N_per_m": {"K": 30, "Hg": 63, "Sn": 195, "Se": 90}, "rms_displacement_along_one_axis_at_298_K_Å": {"K": 0.153, "Hg": 0.168, "Sn": 0.113, "Se": 0.123}, "rms_displacement_along_one_axis_at_0_K_Å": {"K": 0.066, "Hg": 0.046, "Sn": 0.04, "Se": 0.047}, "rms_displacement_by_axis_at_298_K_Å": {"K": {"c": 0.141, "perpendicular to c": 0.158}, "Hg": {"c": 0.107, "perpendicular to c": 0.192}, "Sn": {"c": 0.101, "perpendicular to c": 0.118}, "Se": {"c": 0.124, "perpendicular to c": 0.122}}}, "ground_state": {"method": "r²SCAN+rVV10", "program": "dft", "energy_above_hull_meV_per_atom": 0, "magnetic_order": "none"}, "notes_on_the_results": {"notes": ["For the interpolation, each force constant, apart from the dipoles' part, which is summed by Ewald's method, is shared among its pair's periodic images, with weights that fall as the seventh power of their distance, and the shares are then adjusted to meet Born and Huang's conditions of rotational invariance and zero stress. That leaves the modes at the superlattice's own wavevectors as they were calculated.", "The zone's boundary is listed only where a wave doubles the cell. The softest mode there has 83% of its kinetic energy on Hg and 13% on Se, and moves the atoms mostly perpendicular to c. Hg moves furthest.", "The dispersion's lines are in the reciprocal axes of the conventional cell, and run from Γ up to the wave that doubles the primitive cell. A point with * is interpolated, which is least sure for the lowest branches, and can make a real mode imaginary, or an imaginary one real. At ζ = 0 the longitudinal modes have their shift for that direction."]}, "run_times": {"this_property": ["r²SCAN+rVV10 single point (8 atoms, 128 k-points): 12 s on 4 vCPUs (AMD EPYC).", "r²SCAN+rVV10 single point, 35 runs: from 6 s (8 atoms, 128 k-points) to 21 s (16 atoms, 64 k-points) on 16 vCPUs (AMD EPYC), summing to 9.0 min.", "r²SCAN DFPT permittivity and Born charges with their ground state (8 atoms, 4×4×4 k-mesh, further k-points of its own for the field's response): 21 s on 4 vCPUs (Intel Xeon 6975P-C).", "phonopy, phonon spectrum and thermal properties from given force constants (8 atoms): 3 s on 4 vCPUs (Intel Xeon).", "phonopy, phonon spectrum and thermal properties from given force constants (8 atoms): 11 s on 1 vCPU (Intel Xeon).", "phonopy, phonon density of states from given force constants (8 atoms): 4 s on 1 vCPU (Intel Xeon).", "phonopy, phonon dispersion from given force constants (8 atoms): 1 s on 1 vCPU (Intel Xeon).", "Together these used 2.4 vCPU-hours."]}}